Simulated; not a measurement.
{"formula": "CuZrF6·4H2O", "space_group": "P2_1/c", "property": "vacancy", "of": {"defect": "Zr vacancy", "charge": 0}, "method": {"name": "r²SCAN+rVV10 supercell, relaxed in a fixed cell", "program": "dft", "known_error": "In 25 pure metals the vacancy's energy was 0.3 eV from the measured one on average and up to 1.1 eV off, and five vacancies other than O's in compounds with a gap were 0.2 to 1.1 eV too low; no alloy or metallic compound was checked, and of magnetic compounds only two oxides, whose O vacancies were 0.3 and 0.9 eV too high."}, "notes": ["Only the neutral defect was calculated, though in a crystal with a gap a charged one may cost less.", "The remaining notes are on the crystal's structure and ground state.", "Without a U, the gap in r²SCAN+rVV10 of a compound with moments on an open d shell can be several times too narrow.", "r²SCAN+rVV10 can choose the wrong magnetic order, or give one to a crystal that really has none."], "caution": "The crystal's structure or ground state is in some doubt; see the notes after the results.", "values": {"formation_energy_with_its_atom_put_in_its_element_eV": null, "element_as": null, "change_of_net_moment_muB": null}, "structure": {"cell": {"a": 5.457, "b": 9.867, "c": 7.473, "beta": 104.26}, "sites": [["Cu", "2a", 0, 0, 0], ["Zr", "2d", 0.5, 0, 0.5], ["O", "4e", 0.1179, 0.1596, 0.8887], ["O", "4e", 0.2491, 0.6214, 0.4302], ["H", "4e", 0.2139, 0.22, 0.9843], ["H", "4e", 0.2214, 0.1485, 0.7995], ["H", "4e", 0.2252, 0.6322, 0.2968], ["H", "4e", 0.238, 0.7125, 0.4796], ["F", "4e", 0.2574, 0.0617, 0.2704], ["F", "4e", 0.2375, 0.6245, 0.0626], ["F", "4e", 0.3825, 0.1553, 0.6363]], "relaxed_in": "r²SCAN+rVV10", "starting_structure": "a calculated one from the Materials Project"}, "ground_state": {"method": "r²SCAN+rVV10", "program": "dft", "energy_above_hull_meV_per_atom": 8, "magnetic_order": "ferromagnetic", "kind_of_order_is_decided_in_this_method": false}, "notes_on_the_results": {"notes": ["Its energy isn't settled. Of the 55 atoms over 5.1 Å away, it moves 6 by more than the 0.5 Å that is allowed. The largest such move is H's 1.16 Å, so the supercell may be too small for it, or the crystal unstable. It changes the moments of atoms over 5.1 Å away by up to 0.8 μB, so the supercell has left the crystal's magnetic state. In a supercell of 120 atoms that repeats every 10.3 Å, the calculation gave 16.53 eV for the vacancy, against ω-Zr (space group P6/mmm, lower in r²SCAN+rVV10 than its usual form). That is after 0.43 eV was taken off, by an estimate, for electrons or holes that crowd the bands. The cell's net moment changed by +2.00 μB. A lone vacancy's energy in this crystal may be very different, so nothing here counts as a value. A learned potential (PET-OMat) gave DFT its first guess. Nine further starting structures for DFT had a new bond or two between the vacancy's anions, or one anion moved into the empty site. Those gave no clearly lower form.", "The remaining notes are on the crystal's structure and ground state.", "The magnetic order is undecided, since the lowest states are too close to rank with confidence.", "The gap depends on the order: in r²SCAN+rVV10 and on the same k-points, another state, with opposed spins and no net moment, has a gap that is 0.08 eV wider."]}, "run_times": {"this_property": ["The learned potential PET-OMat, relaxations of a supercell with a vacancy (119 atoms, 1 defect position): 4.3 min on 16 vCPUs (Intel Xeon).", "r²SCAN+rVV10 relaxation in a fixed cell, 20 runs (8 k-points, spin-polarised): from 70 s (119 atoms, 7 steps) to 5.8 min (119 atoms, 30 steps) on 16 vCPUs (AMD EPYC), summing to 61 min.", "r²SCAN+rVV10 single point, 18 runs (spin-polarised): from 10 s (40 atoms, 24 k-points) to 98 s (119 atoms, 18 k-points) on 16 vCPUs (AMD EPYC), summing to 15 min.", "Together these used 21 vCPU-hours.", "Its runs, timed or not, include those on the perfect crystal, but not any shared ones behind its element's energy."]}}